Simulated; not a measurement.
{"formula": "LaSc2NiRh2Sn3", "space_group": "Amm2", "property": "orbital make-up of the electronic states", "method": {"name": "r²SCAN, with Löwdin's projections of the states", "program": "our DFT code", "known_error": "In our tests on 61 crystals, our DFT code and VASP agreed within 0.05 eV on a centre and 1 point on a share nine times in ten, but another choice of orbitals often changes a share by 10 to 60% of itself, and typically moves a centre by 0.1 eV, or by 0.3 for an early metal's d and 0.7 for a metal's p."}, "notes": ["Our DFT code projects the states on free atoms' orbitals, made orthogonal by Löwdin's method, and our own script averages over energy, so counts and shares are approximate.", "A shell's centre is the mean energy of the middle 80% of its filled states, over all its element's atoms, and its marks are the means around their 10% and 90% points. Its count includes its share of the bonds, so a formally empty shell has one too.", "Energies are from the Fermi level, and states are counted down to −12 eV, or −17 for La 5d, Sc 3d, Sn 5s and Sn 5p. A shell may have gaps between its marks, so its centre is a mean and needn't be a level. Weight in a distant band can pull a mark far out, and the centre too.", "Densities of states are of both spins, and are converged to about 5%, except beside narrow peaks and in dips. Those at the Fermi level are averaged over about 0.1 eV, so beside a steep edge they take in its tail.", "The rest of the states lies in shells that aren't named, such as most elements' outer s, or in no orbital, as between the atoms. Most metals' empty p shells aren't projected on, so their neighbours' counts and shares take in part of that weight.", "The d shells of La and Sc are wide enough to take in part of the neighbours' states, so their weight in the filled states and at the Fermi level can be too high.", "The f shell of La is empty in the free atom, so its count is mixed in from other states, and its weight in the filled states and at the Fermi level depends much on the projection.", "These states are calculated without spin–orbit coupling, which would split Sn 5p."], "values": {"filled_shells": {"La 5d": {"electrons_per_atom": 2.4, "centre_eV": -2.59, "lower_mark_eV": -6.6, "upper_mark_eV": -0.4}, "La 4f": {"electrons_per_atom": 0.2, "centre_eV": -1.81, "lower_mark_eV": -3.7, "upper_mark_eV": -0.3}, "Sc 3d": {"electrons_per_atom": 1.8, "centre_eV": -2.01, "lower_mark_eV": -5.1, "upper_mark_eV": -0.3}, "Ni 3d": {"electrons_per_atom": 8.9, "centre_eV": -2.05, "lower_mark_eV": -3.2, "upper_mark_eV": -1.2}, "Rh 4d": {"electrons_per_atom": 8.4, "centre_eV": -2.32, "lower_mark_eV": -3.5, "upper_mark_eV": -1.1}, "Sn 5s": {"electrons_per_atom": 1.4, "centre_eV": -7.78, "lower_mark_eV": -9.7, "upper_mark_eV": -3.7}, "Sn 5p": {"electrons_per_atom": 2.9, "centre_eV": -2.99, "lower_mark_eV": -6.0, "upper_mark_eV": -0.6}}, "states_at_the_fermi_level_per_eV_per_atom": 0.45, "mean_states_per_eV_per_atom_in_ranges_from_the_fermi_level": {"−1.5 to 0 eV": 0.7, "−0.3 to 0 eV": 0.63, "0 to 0.3 eV": 0.39, "0 to 1.5 eV": 0.49}, "shares_at_the_fermi_level_percent": {"Sn 5p": 28, "Sc 3d": 23, "Rh 4d": 20, "La 5d": 10, "Ni 3d": 8, "La 4f": 2, "Sn 5s": 2, "the rest": 9}, "states_at_the_fermi_level_per_eV_per_atom_of_its_element": {"La 5d": 0.41, "La 4f": 0.068, "Sc 3d": 0.46, "Ni 3d": 0.31, "Rh 4d": 0.4, "Sn 5s": 0.022, "Sn 5p": 0.37}}, "structure": {"cell": {"a": 3.671, "b": 12.952, "c": 7.508}, "sites": [["La", "2a", 0, 0, 0], ["Sc", "4d", 0, 0.2024, 0.3871], ["Ni", "2a", 0, 0, 0.5872], ["Rh", "4e", 0.5, 0.171, 0.0849], ["Sn", "2b", 0.5, 0, 0.3444], ["Sn", "4e", 0.5, 0.1342, 0.7089]], "relaxed_in": "r²SCAN", "starting_structure": "a calculated one from the Open Quantum Materials Database"}, "ground_state": {"method": "r²SCAN", "program": "our DFT code", "energy_above_hull_meV_per_atom": 94, "magnetic_order": "none"}, "notes_on_the_results": {"notes": ["Within 1.5 eV of the Fermi level the density of states, per eV and atom and averaged over about 0.1 eV, is highest (1.00) at the upper end of that range. Within 1.5 eV of the Fermi level it is lowest (0.32) at +0.65 eV."]}, "run_times": {"this_property": ["Our DFT code, r²SCAN single point with density of states (9 atoms, 360 k-points, 1,800-point k-mesh for the density of states): 60 s on 16 vCPUs (AMD EPYC)."]}}